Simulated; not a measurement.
{"series": "Capture at the levels of Li_Zn–v_Zn in crystalline InGaZnO₄, with Ga and Zn ordered in rows", "what_changes": "the charge", "about": "These values are gathered from the members' own records, and the series may have further members that aren't given here. A pair of members is compared in the methods that have both. The methods disagree on it if two put it in opposite orders, each by more than any stated margin, and it's otherwise too close to tell if one is within that margin. Signs are counted likewise. A percentage is null where the mean size is within the margin. Agreement between methods doesn't show that they're right.", "quantities": [{"quantity": "the level above the valence band, in eV", "methods_and_checks": ["DFT, in supercells of 120 to 224 sites, with the screened hybrid HSE06, r²SCAN with 1/ε∞ of exact exchange (DD-r²SCAN), the middle-range hybrid HISS and plain r²SCAN. Each has its own band edges and its own curves, along the line between the two charges' minima. A small v is a vacancy. HSE06's levels passed their lab check, missing 55 measured ones, mostly in Si, Ge and GaN, by 0.13 eV on average (10% of the gap), while HISS's and r²SCAN's failed it. HSE06's differences within a host missed by 0.14 eV, nearly their own mean size, its only three in oxides were about 0.4 eV too shallow, and no gate oxide or silicon nitride was checked."], "members": [{"member": "(0/-1)", "note": "-1 is never the stable charge.", "HSE06": 1.93, "DD-r²SCAN": 2.51, "HISS": 2.49, "r²SCAN": 0.87}, {"member": "(-2/-3)", "note": "Its own record has further notes.", "HSE06": 1.82, "DD-r²SCAN": 2.52, "HISS": 2.43, "r²SCAN": 0.93}], "agreement": {"margin": 0.03, "all methods": {"on_each_member's_sign": {"disagree": 0}, "on_each_pair's_order": {"agree": 0}}, "DD-r²SCAN against HSE06": {"on_each_member's_sign": {"disagree": 0}, "on_each_pair's_order": {"agree": 0, "disagree": 0}, "mean_difference": 0.64, "mean_absolute_difference_as_percent_of_the_mean_size": 34.1, "mean_absolute_difference_in_changes_between_members_as_percent_of_their_mean_size": 109.1}, "HISS against HSE06": {"on_each_member's_sign": {"disagree": 0}, "on_each_pair's_order": {"disagree": 0}, "mean_difference": 0.585, "mean_absolute_difference_as_percent_of_the_mean_size": 31.2, "mean_absolute_difference_in_changes_between_members_as_percent_of_their_mean_size": 45.5}, "r²SCAN against HSE06": {"on_each_member's_sign": {"disagree": 0}, "on_each_pair's_order": {"agree": 0}, "mean_difference": -0.975, "mean_absolute_difference_as_percent_of_the_mean_size": 52.0, "mean_absolute_difference_in_changes_between_members_as_percent_of_their_mean_size": 154.5}}}, {"quantity": "the mean of the two charges' relaxation energies, in eV", "methods_and_checks": ["DFT, in supercells of 120 to 224 sites, with the screened hybrid HSE06, r²SCAN with 1/ε∞ of exact exchange (DD-r²SCAN), the middle-range hybrid HISS and plain r²SCAN. Each has its own band edges and its own curves, along the line between the two charges' minima. A small v is a vacancy. These missed their lab check: 20 in HSE06, mostly in GaN, were too large by 0.17 eV on average (53% of their mean), as an offset and not a factor, though changes within a host were good to 28%."], "members": [{"member": "(0/-1)", "note": "-1 is never the stable charge. r²SCAN's rests on an extended curve.", "HSE06": 1.57, "DD-r²SCAN": 1.68, "HISS": 1.73, "r²SCAN": 1.22}, {"member": "(-2/-3)", "note": "Its own record has further notes. r²SCAN's rests on an extended curve.", "HSE06": 1.27, "DD-r²SCAN": 1.46, "HISS": 1.56, "r²SCAN": 0.8}], "agreement": {"margin": 0.03, "all methods": {"on_each_member's_sign": {"disagree": 0}, "on_each_pair's_order": {"disagree": 0}}, "DD-r²SCAN against HSE06": {"on_each_member's_sign": {"disagree": 0}, "on_each_pair's_order": {"disagree": 0}, "mean_absolute_difference_as_percent_of_the_mean_size": 10.6, "mean_absolute_difference_in_changes_between_members_as_percent_of_their_mean_size": 26.7}, "HISS against HSE06": {"on_each_member's_sign": {"disagree": 0}, "on_each_pair's_order": {"disagree": 0}, "mean_difference": 0.225, "mean_absolute_difference_as_percent_of_the_mean_size": 15.8, "mean_absolute_difference_in_changes_between_members_as_percent_of_their_mean_size": 43.3}, "r²SCAN against HSE06": {"on_each_member's_sign": {"disagree": 0}, "on_each_pair's_order": {"disagree": 0}, "mean_difference": -0.41, "mean_absolute_difference_as_percent_of_the_mean_size": 28.9, "mean_absolute_difference_in_changes_between_members_as_percent_of_their_mean_size": 40.0}}}, {"quantity": "the classical barrier to capturing an electron, in eV, where the level is in the gap and the curves give one under 2.5", "methods_and_checks": ["DFT, in supercells of 120 to 224 sites, with the screened hybrid HSE06, r²SCAN with 1/ε∞ of exact exchange (DD-r²SCAN), the middle-range hybrid HISS and plain r²SCAN. Each has its own band edges and its own curves, along the line between the two charges' minima. A small v is a vacancy. These missed their lab check: half of 16 in HSE06 were 0.12 to 2.3 eV where the measured activation energy is under 0.09, so a high one doesn't show that the real capture is slow."], "members": [{"member": "(0/-1)", "note": "-1 is never the stable charge.", "HSE06": 0.05, "DD-r²SCAN": 0.0, "HISS": 0.01, "r²SCAN": 0.06}, {"member": "(-2/-3)", "note": "Its own record has further notes.", "HSE06": 0.01, "DD-r²SCAN": 0.0, "HISS": 0.0, "r²SCAN": 0.01}], "agreement": {"margin": 0.03, "all methods": {"on_each_member's_sign": {"agree": 0, "disagree": 0}, "on_each_pair's_order": {"agree": 0, "disagree": 0}}, "DD-r²SCAN against HSE06": {"on_each_member's_sign": {"agree": 0, "disagree": 0}, "on_each_pair's_order": {"agree": 0, "disagree": 0}, "mean_difference": -0.03, "mean_absolute_difference_as_percent_of_the_mean_size": 100.0, "mean_absolute_difference_in_changes_between_members_as_percent_of_their_mean_size": 100.0}, "HISS against HSE06": {"on_each_member's_sign": {"agree": 0, "disagree": 0}, "on_each_pair's_order": {"agree": 0, "disagree": 0}, "mean_difference": -0.025, "mean_absolute_difference_as_percent_of_the_mean_size": 83.3, "mean_absolute_difference_in_changes_between_members_as_percent_of_their_mean_size": 75.0}, "r²SCAN against HSE06": {"on_each_member's_sign": {"disagree": 0}, "on_each_pair's_order": {"disagree": 0}, "mean_difference": 0.005, "mean_absolute_difference_as_percent_of_the_mean_size": 16.7, "mean_absolute_difference_in_changes_between_members_as_percent_of_their_mean_size": 25.0}}}, {"quantity": "the classical barrier to capturing a hole, in eV, where the level is in the gap and the curves give one under 2.5", "methods_and_checks": ["DFT, in supercells of 120 to 224 sites, with the screened hybrid HSE06, r²SCAN with 1/ε∞ of exact exchange (DD-r²SCAN), the middle-range hybrid HISS and plain r²SCAN. Each has its own band edges and its own curves, along the line between the two charges' minima. A small v is a vacancy. These missed their lab check: half of 16 in HSE06 were 0.12 to 2.3 eV where the measured activation energy is under 0.09, so a high one doesn't show that the real capture is slow."], "members": [{"member": "(0/-1)", "note": "-1 is never the stable charge. HSE06's, DD-r²SCAN's, HISS's and r²SCAN's rest on an extended curve.", "HSE06": 0.05, "r²SCAN": 0.0}, {"member": "(-2/-3)", "note": "Its own record has further notes. HSE06's, DD-r²SCAN's, HISS's and r²SCAN's rest on an extended curve."}]}]}